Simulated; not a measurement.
{"formula": "Rb2CeCl4F2", "space_group": "C2/m", "property": "band gap", "method": {"name": "HSE06, without phonons or spin–orbit coupling, but for the values that name the coupling", "program": "dft", "known_error": "In our three tests on gaps that end in an empty f level, HSE06 without spin–orbit coupling lay 0 to 1.1 eV above the measured optical gap."}, "notes": ["Coordinates of k are in the reciprocal axes of the conventional cell."], "values": {"band_gap_eV": 3.26, "gap_type": "direct", "valence_top_at": "zone-boundary point k = (0, 0, 0.5)", "conduction_bottom_at": "zone-boundary point k = (0, 0, 0.5)", "least_direct_gap_eV": 3.26, "band_gap_with_spin_orbit_eV": 3.19}, "structure": {"cell": {"a": 11.466, "b": 7.486, "c": 5.593, "beta": 100.19}, "sites": [["Rb", "4i", 0.3352, 0, 0.6823], ["Ce", "2a", 0, 0, 0], ["Cl", "8j", 0.1053, 0.2587, 0.7904], ["F", "4i", 0.1437, 0, 0.2879]], "relaxed_in": "r²SCAN+rVV10", "starting_structure": "a calculated one from the Alexandria database"}, "ground_state": {"method": "r²SCAN+rVV10", "program": "dft", "energy_above_hull_meV_per_atom": 21, "band_gap_eV": 1.87, "magnetic_order": "none"}, "notes_on_the_results": {"notes": ["The conduction bands are as low at the zone-boundary point k = (0.5, 0.5, 0), to within 0.01 eV.", "The gap with spin–orbit coupling is HSE06's, less the 0.07 eV that the coupling takes from the gap in r²SCAN on this structure."]}, "run_times": {"this_property": ["HSE06 single point with band energies (9 atoms, 45 k-points, bands at 5 k-points): 2.6 min on 16 vCPUs (Intel Xeon).", "r²SCAN single point, 2 runs (9 atoms): 18 s (45 k-points) and 31 s (192 k-points) on 4 vCPUs (Intel Xeon).", "r²SCAN single point with band energies, 2 runs (9 atoms, 45 k-points): 18 s (bands at 13 k-points) and 28 s (bands at 84 k-points) on 4 vCPUs (Intel Xeon).", "r²SCAN+SOC single point with band energies (9 atoms, 45 k-points, with a search for the band edges over many further k-points): 15 s on 16 vCPUs (Intel Xeon).", "Together these used 52 vCPU-minutes.", "Of these, the runs added for a study of the band edges with spin–orbit coupling (methods run: r²SCAN, r²SCAN+SOC) used 10 vCPU-minutes.", "A calculation may also rest on runs that weren't added for it."]}}